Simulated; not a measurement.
{"material": "amorphous Si₇₆Ga₂₄ oxide", "family": "optical oxide films and glasses", "design": {"base": "Si", "second": "Ga", "second_percent": 24, "third": null, "third_percent": 0, "fourth": null, "fourth_percent": 0}, "nominal_atomic_percent": {"Ga": 8.33, "O": 65.28, "Si": 26.39}, "method": "One cell of this glass, which learned potentials quenched from the melt and DFT then relaxed. One cell's values scatter about the glass's. Springs kept the hot anions from pairing. So fast a quench leaves more disorder than a real glass has, and the composition may really crystallise or unmix. VASP then calculated the cells in r²SCAN+rVV10 at one k-point, without spin. A cell counts as relaxed if no force is over 0.15 eV/Å. A learned potential proposes how the ions follow a strain or a field, and directions in which it slides are pinned. That can leave one cell's modulus a fifth too high. The moduli are Voigt's averages, an upper bound. Neighbours are counted within 1.32 times the cation's usual distance to its three nearest anions, and their means are over the cations. The mean bond length averages each kind of bond's median. The formation energy is from the elements' crystals and molecules, whose runs had their own cutoff and k-meshes, with no correction. The electrons' responses are plain r²SCAN's. The spectrum is of independent electrons on a finer mesh, with the empty bands raised by HSE06's shift. Tauc's line is fitted where α is 30,000 to 100,000 per cm, and no gap is given where it ends well below the cells' lowest transitions. The index is at 633 nm, from ε∞ in a finite field, with that spectrum's dispersion.", "check_against_measurements": {"summary": "Against measurements on dense films and bulk glasses of oxides and oxynitrides, this method's mean error, and its root-mean-square error in a change, were: density 1% low and 5% (45 cases); Young's modulus 18% low and 21% (29 cases); index 1% high and 3% (34 cases); dielectric constant κ 3% low and 37% (76 cases); Tauc gap 13% low and 23% (31 cases, and 1 with no value). Over amorphous materials of all sorts, they were 1% high and 2% for 50 bond lengths, and 1% high and 13% for 53 coordination numbers. No formation energy or thermal conductivity was compared.", "properties": {"density": {"bar": "met", "least_change_taken_as_resolved": "12%"}, "Young's modulus": {"bar": "missed, with an error in a change of 21% (23% among films), against a bar of 11% and 64% for predicting no change", "least_change_taken_as_resolved": "26%"}, "refractive index": {"bar": "missed, with an error in a change of 4.1% among films, against a bar of 3.5% and 19% for predicting no change", "least_change_taken_as_resolved": "7%"}, "dielectric constant κ": {"bar": "missed, with an error in a change of 37% (45% among films), against a bar of 15% and 90% for predicting no change", "least_change_taken_as_resolved": "57%"}, "Tauc gap": {"bar": "missed, with an error in a change of 23%, against a bar of 9% and 39% for predicting no change", "least_change_taken_as_resolved": "26%"}, "mean bond length": {"bar": "missed, with an error in a change of 2.7% among films, against a bar of 2% and 22% for predicting no change", "least_change_taken_as_resolved": "4%"}, "mean coordination number": {"bar": "missed, with an error in a change of 13% (15% among films), against a bar of 10% and 69% for predicting no change", "least_change_taken_as_resolved": "17%"}}}, "atoms_in_the_cell": {"Ga": 8, "O": 64, "Si": 26}, "density_g_per_cm3": 2.93, "youngs_modulus_gpa": 74.546, "mean_coordination": 4.0, "mean_bond_length_angstrom": 1.667, "formation_energy_ev_per_atom": -2.754, "static_dielectric_constant": 5.329, "refractive_index": 1.57, "tauc_gap_ev": 5.717, "bulk_modulus_gpa": 40.436, "shear_modulus_gpa": 31.25, "electronic_dielectric_constant": 2.432, "hse06_gap_between_levels_at_gamma_ev": 4.893, "failures": [], "structure_from_the_learned_potential": {"cubic_cell_side_angstrom": 10.987, "positions_angstrom": {"Ga": [[6.703, 8.777, 3.065], [0.026, 9.085, 9.187], [3.078, 3.451, 3.367], [7.054, 5.928, 7.227], [5.916, 1.828, 3.516], [8.938, 4.257, 8.623], [8.835, 7.221, 9.354], [4.395, 6.254, 2.353]], "O": [[4.938, 4.205, 6.099], [9.812, 4.304, 10.187], [7.07, 3.323, 4.192], [9.164, 10.636, 1.359], [2.57, 4.488, 10.402], [9.964, 2.167, 0.85], [2.286, 2.011, 2.72], [5.357, 5.734, 3.775], [7.704, 6.619, 10.548], [2.148, 0.841, 0.358], [6.207, 0.724, 4.894], [9.255, 4.368, 3.137], [6.342, 8.822, 10.812], [5.377, 6.504, 0.846], [2.836, 10.393, 2.523], [1.185, 8.51, 7.655], [3.079, 4.849, 2.016], [1.638, 6.394, 6.091], [8.844, 6.046, 7.96], [3.683, 7.849, 6.865], [10.503, 10.338, 7.003], [2.406, 4.147, 4.886], [10.581, 7.553, 10.195], [2.848, 4.027, 7.754], [2.426, 6.427, 8.684], [5.499, 1.506, 1.804], [9.167, 8.957, 8.622], [5.351, 9.77, 6.499], [5.299, 0.273, 10.439], [4.807, 3.258, 3.846], [0.446, 0.201, 2.399], [5.778, 2.954, 10.576], [7.162, 9.218, 4.681], [0.586, 2.346, 9.871], [3.445, 7.781, 2.631], [0.699, 4.023, 1.037], [0.501, 8.678, 5.103], [7.063, 4.348, 8.539], [7.593, 1.283, 0.212], [0.691, 1.917, 6.534], [9.456, 2.939, 7.547], [4.755, 5.058, 9.185], [1.533, 6.55, 0.693], [3.789, 9.253, 0.389], [7.806, 10.574, 6.785], [7.074, 5.333, 5.574], [7.506, 7.713, 1.928], [0.378, 10.618, 9.931], [9.136, 8.379, 6.076], [4.585, 9.207, 8.905], [9.678, 9.456, 3.547], [6.246, 7.492, 7.678], [5.04, 2.652, 8.134], [1.994, 10.66, 6.214], [0.145, 8.75, 1.44], [9.585, 2.464, 4.964], [8.339, 1.794, 2.762], [2.213, 0.897, 8.538], [9.521, 6.887, 4.096], [10.981, 4.419, 6.003], [10.104, 6.32, 1.608], [5.303, 9.686, 2.508], [0.62, 5.549, 3.696], [3.343, 1.893, 6.32]], "Si": [[5.014, 9.657, 10.397], [8.63, 3.036, 3.806], [5.03, 8.545, 7.501], [4.044, 3.202, 6.964], [2.05, 1.153, 6.934], [1.194, 5.119, 5.173], [10.101, 5.736, 3.121], [10.394, 9.992, 2.191], [5.983, 1.484, 0.287], [1.363, 0.925, 9.93], [6.684, 7.384, 0.547], [5.696, 3.714, 9.165], [10.432, 2.917, 6.29], [3.83, 9.222, 2.031], [10.743, 3.238, 10.941], [5.86, 4.52, 4.738], [1.969, 0.649, 1.986], [8.768, 1.219, 1.287], [1.97, 4.986, 0.817], [3.148, 5.006, 9.009], [2.286, 7.215, 7.292], [0.83, 9.597, 6.372], [6.586, 10.371, 5.653], [9.027, 9.61, 7.101], [0.101, 7.281, 0.784], [9.927, 8.318, 4.665]]}}, "structure_relaxed_by_dft": {"cubic_cell_side_angstrom": 10.942, "positions_angstrom": {"Ga": [[6.696, 8.694, 3.072], [0.029, 9.063, 9.159], [3.067, 3.453, 3.386], [7.057, 5.926, 7.176], [5.895, 1.813, 3.476], [8.927, 4.243, 8.56], [8.805, 7.186, 9.318], [4.373, 6.245, 2.368]], "O": [[4.936, 4.236, 6.068], [9.817, 4.334, 10.124], [7.062, 3.279, 4.178], [9.131, 10.567, 1.295], [2.593, 4.448, 10.378], [9.906, 2.152, 0.789], [2.22, 2.031, 2.767], [5.406, 5.738, 3.749], [7.641, 6.562, 10.471], [2.152, 0.869, 0.385], [6.185, 0.703, 4.849], [9.232, 4.312, 3.113], [6.313, 8.794, 10.752], [5.319, 6.492, 0.831], [2.845, 10.39, 2.561], [1.178, 8.488, 7.624], [3.072, 4.836, 2.038], [1.559, 6.379, 6.093], [8.856, 6.035, 7.898], [3.663, 7.773, 6.821], [10.453, 10.317, 6.973], [2.416, 4.157, 4.915], [10.545, 7.52, 10.155], [2.832, 4.02, 7.718], [2.384, 6.408, 8.676], [5.425, 1.495, 1.775], [9.123, 8.942, 8.608], [5.276, 9.764, 6.504], [5.232, 0.273, 10.357], [4.807, 3.262, 3.827], [0.431, 0.199, 2.409], [5.728, 2.961, 10.524], [7.083, 9.112, 4.721], [0.623, 2.367, 9.809], [3.43, 7.772, 2.687], [0.706, 3.995, 1.053], [0.479, 8.662, 5.058], [7.054, 4.35, 8.497], [7.526, 1.267, 0.181], [0.715, 1.895, 6.514], [9.402, 2.872, 7.52], [4.742, 5.075, 9.124], [1.549, 6.521, 0.689], [3.76, 9.215, 0.424], [7.746, 10.545, 6.772], [7.123, 5.279, 5.54], [7.491, 7.655, 1.899], [0.389, 10.602, 9.892], [9.094, 8.348, 6.073], [4.498, 9.117, 8.885], [9.58, 9.411, 3.518], [6.241, 7.494, 7.627], [5.032, 2.664, 8.08], [2.01, 10.605, 6.187], [0.163, 8.707, 1.45], [9.565, 2.38, 4.93], [8.3, 1.748, 2.721], [2.262, 0.898, 8.51], [9.462, 6.842, 4.086], [10.905, 4.372, 5.974], [10.061, 6.278, 1.594], [5.32, 9.65, 2.503], [0.619, 5.52, 3.684], [3.359, 1.894, 6.264]], "Si": [[4.963, 9.606, 10.356], [8.614, 2.976, 3.778], [4.984, 8.505, 7.471], [4.034, 3.217, 6.91], [2.083, 1.142, 6.904], [1.168, 5.095, 5.171], [10.051, 5.695, 3.107], [10.338, 9.944, 2.177], [5.917, 1.479, 0.256], [1.392, 0.941, 9.893], [6.643, 7.346, 0.525], [5.682, 3.727, 9.115], [10.386, 2.859, 6.265], [3.822, 9.205, 2.068], [10.715, 3.24, 10.88], [5.879, 4.506, 4.708], [1.954, 0.667, 2.009], [8.72, 1.193, 1.232], [1.978, 4.957, 0.829], [3.132, 4.994, 8.979], [2.254, 7.184, 7.274], [0.821, 9.57, 6.334], [6.525, 10.318, 5.646], [8.973, 9.59, 7.087], [0.112, 7.242, 0.784], [9.856, 8.281, 4.647]]}}, "run_times": ["melt and quench on the learned potential PET-MAD-S 1.6 (with VASP's single points, to correct its pressure), 6 runs (98 atoms): 6,916 to 8,238 s each on 4 vCPUs (AMD EPYC).", "r²SCAN+rVV10 relaxation in VASP, 6 runs (98 atoms): 669 to 1,645 s each on 16 vCPUs (AMD EPYC, Intel Xeon).", "r²SCAN response to a field in VASP, 4 runs (98 atoms): 1,512 to 1,990 s each on 16 vCPUs (AMD EPYC, Intel Xeon).", "r²SCAN+rVV10 force constants in VASP, 4 runs (98 atoms): 1,116 to 1,281 s each on 16 vCPUs (AMD EPYC).", "r²SCAN+rVV10 elastic constants in VASP, 6 runs (98 atoms): 1,374 to 2,326 s each on 16 vCPUs (AMD EPYC, Intel Xeon).", "HSE06 levels in VASP, 4 runs (98 atoms): 197 to 284 s each on 16 vCPUs (AMD EPYC, Intel Xeon).", "r²SCAN optical spectrum in VASP, 4 runs (98 atoms): 383 to 960 s each on 16 vCPUs (AMD EPYC, Intel Xeon)."]}